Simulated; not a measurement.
{"series": "F atoms in place of O in amorphous In–Ga–Zn oxides in which Zn is 2/3 of the cations", "what_changes": "how much of the rest is Ga, in place of In, and the rate of cooling where the members' names differ in it", "about": "These values are gathered from the members' own records, and the series may have further members that aren't given here. A pair of members is compared in the methods that have both. The methods disagree on it if two put it in opposite orders, each by more than any stated margin, and it's otherwise too close to tell if one is within that margin. Signs are counted likewise. A percentage is null where the mean size is within the margin. Agreement between methods doesn't show that they're right.", "quantities": [{"quantity": "the mean over sites of the barrier of the lowest hop found at charge +1 (F moves to another place), in eV", "methods_and_checks": ["Plane-wave PAW DFT in our DFT code, in periodic amorphous cells of about 72 metal atoms that a learned potential quenched and r²SCAN relaxed. r²SCAN found the structures, and the hybrids are single points there. DD-PBE0 has 1/ε∞ of exact exchange, and HISS is a double range-separated hybrid. Each site is an O that was chosen at random, apart from its cell's others. \"HSE06, relaxed\" is no single point, but has each structure converged again in HSE06. At each charge DFT relaxed starting structures about the site. Where a first round of those gave a form of the wanted sort, with an even number of electrons, a learned potential proposed more. The lowest form of that sort was taken, which needn't be the lowest in the cell. Where hops were searched, it then settled, step by step, into any lower minimum that it reaches with its charge kept, either over less than 0.2 eV or, if that minimum is no hop away, by a way no higher than its lowest hop. The film wasn't annealed about it. At +1 it's the ion F⁻ at the chosen O's site, or within 2.5 Å of it. At −1, r²SCAN searched for a form that traps two further electrons on metals, of which one lies within 4.2 Å of that site or of the ion. Where there is none, or the level (+1/−1) lies over the conduction edge, it's a shallow donor as far as this search shows, and any such trap is at most metastable. Its starts had the ion at or beside its site, so that form and level are for an ion that has had no time to diffuse away. Parting into a neutral vacancy and a distant ion is often lower, and is estimated apart, where both were calculated. That adds the vacancy's formation energy to that of the added ion that is its cell's lowest in r²SCAN, with no interaction or barrier. Charge 0 wasn't searched, since all three traps of one electron that we tested gave it to the band in a larger cell. A hop moves the defect by over 1.5 Å, or changes which anions are bonded to each other. It keeps its charge all the way, and in r²SCAN has a barrier back of at least 0.15 eV. Ways on which the charge leaves for a band weren't aimed at, and don't count. A move of under 2.5 Å counts only if the ion both loses a metal and gains one. Changing places with an O was hardly searched. A hop may only cross the void that it's in, and leaving that can take several times as much, so the lowest doesn't show how mobile it is. Its hops were aimed at places between the film's atoms. Most leave its own site vacant, though an O may move in. Those by way of a second vacancy, which may be far lower, weren't searched. A hop's barrier is r²SCAN's highest saddle over the start, with no zero-point energy or correction for images. Where it has several, those within 0.1 eV of that one were tested too, and some lower ones, as where its prefactor is large. Its rate adds the waiting time over any of them that lengthens the wait by a quarter or more in some method. An untested one may still be the slowest. A rate is along that one way, and counts no time in any minimum but the start. A hop's end may fall further. A single hop may be undone, so these aren't the activation energies of diffusion. A hop is a site's lowest of its sort in r²SCAN, even where the defect would sooner ionise. A site has no value where none of that sort was converged, and may have none where its search suggests a lower one, so those that have one needn't be typical. Nor has it one in a method in which the hop is shallow, with a filled level at its start or a counted saddle over the conduction edge or within 0.3 eV of it. Of a site's hops that end with the same sort of bonds among anions, only the lowest counts, and none does where a lower way was left unjoined. Two sites that lead to one form and hop count once. The methods share their sites, so they can agree on a difference that is only the sites' scatter. At 14 sites of seven such defects in two compositions, r²SCAN's search was repeated with about twice the starts and paths. Two, of F and Cl in an O's place, found lower starts and hadn't ended. Of the others' 14 lowest barriers, eight stayed within 0.05 eV, and six fell, by 3 to 23%, so a lower hop is often missed. Converged again in cells four times as large, in r²SCAN at the lower cutoff, 13 barriers moved by 0.06 eV (root mean square; 4% of their mean), and one of them by about 20%. Another, which moves 26 atoms, didn't converge there. At the same structures, 94 r²SCAN barriers, none of them O₂'s, differed in VASP by 0.05 eV (root mean square; 4% of their mean), and the oxide ion's by 9%. Against the RPA at the same structures, 131 barriers of F, Cl, N₂ and the oxide ion differed by 8% in r²SCAN, 4% in HSE06, 5% in DD-PBE0 and 14% in HISS (root mean squares, over their mean of 1.3 eV). These defects' prefactors weren't tested, and nor was the harmonic approximation. We know of no measured barrier or rate that is surely this defect's, so these values are unchecked."], "members": [{"member": "In:Ga:Zn = 1:0:2, cooled at 10 K/ps", "note": "Over 12 of 14 sites, with a standard error of about 0.20.", "r²SCAN": 1.17, "HSE06": 1.19, "DD-PBE0": 1.19, "HISS": 1.25, "HSE06, relaxed": 1.18}, {"member": "In:Ga:Zn = 1:1:4, cooled at 10 K/ps", "note": "Over 11 of 12 sites, with a standard error of about 0.20.", "r²SCAN": 1.44, "HSE06": 1.5, "DD-PBE0": 1.51, "HISS": 1.62, "HSE06, relaxed": 1.5}, {"member": "In:Ga:Zn = 0:1:2, cooled at 30 K/ps", "note": "Over 11 of 14 sites, with a standard error of about 0.13. Those that have it needn't be typical.", "r²SCAN": 1.66, "HSE06": 1.74, "DD-PBE0": 1.77, "HISS": 1.85, "HSE06, relaxed": 1.74}], "agreement": {"margin": 0.29, "all methods": {"on_each_member's_sign": {"agree": 3, "disagree": 0}, "on_each_pair's_order": {"agree": 1, "disagree": 0, "too_close_to_tell": 2}}, "HSE06 against r²SCAN": {"on_each_member's_sign": {"agree": 3, "disagree": 0}, "on_each_pair's_order": {"agree": 1, "disagree": 0, "too_close_to_tell": 2}, "mean_difference": 0.0533, "mean_absolute_difference_as_percent_of_the_mean_size": 3.7, "mean_absolute_difference_in_changes_between_members_as_percent_of_their_mean_size": 12.2}, "DD-PBE0 against r²SCAN": {"on_each_member's_sign": {"agree": 3, "disagree": 0}, "on_each_pair's_order": {"agree": 1, "disagree": 0, "too_close_to_tell": 2}, "mean_difference": 0.0667, "mean_absolute_difference_as_percent_of_the_mean_size": 4.7, "mean_absolute_difference_in_changes_between_members_as_percent_of_their_mean_size": 18.4}, "HISS against r²SCAN": {"on_each_member's_sign": {"agree": 3, "disagree": 0}, "on_each_pair's_order": {"agree": 1, "disagree": 0, "too_close_to_tell": 2}, "mean_difference": 0.15, "mean_absolute_difference_as_percent_of_the_mean_size": 10.5, "mean_absolute_difference_in_changes_between_members_as_percent_of_their_mean_size": 22.4}, "HSE06, relaxed against r²SCAN": {"on_each_member's_sign": {"agree": 3, "disagree": 0}, "on_each_pair's_order": {"agree": 1, "disagree": 0, "too_close_to_tell": 2}, "mean_difference": 0.05, "mean_absolute_difference_as_percent_of_the_mean_size": 3.5, "mean_absolute_difference_in_changes_between_members_as_percent_of_their_mean_size": 14.3}}}, {"quantity": "the mean over sites of log10 of the rate per second of the lowest hop found at charge +1 (F moves to another place), at 400 °C", "methods_and_checks": ["Plane-wave PAW DFT in our DFT code, in periodic amorphous cells of about 72 metal atoms that a learned potential quenched and r²SCAN relaxed. r²SCAN found the structures, and the hybrids are single points there. DD-PBE0 has 1/ε∞ of exact exchange, and HISS is a double range-separated hybrid. Each site is an O that was chosen at random, apart from its cell's others. \"HSE06, relaxed\" is no single point, but has each structure converged again in HSE06. At each charge DFT relaxed starting structures about the site. Where a first round of those gave a form of the wanted sort, with an even number of electrons, a learned potential proposed more. The lowest form of that sort was taken, which needn't be the lowest in the cell. Where hops were searched, it then settled, step by step, into any lower minimum that it reaches with its charge kept, either over less than 0.2 eV or, if that minimum is no hop away, by a way no higher than its lowest hop. The film wasn't annealed about it. At +1 it's the ion F⁻ at the chosen O's site, or within 2.5 Å of it. At −1, r²SCAN searched for a form that traps two further electrons on metals, of which one lies within 4.2 Å of that site or of the ion. Where there is none, or the level (+1/−1) lies over the conduction edge, it's a shallow donor as far as this search shows, and any such trap is at most metastable. Its starts had the ion at or beside its site, so that form and level are for an ion that has had no time to diffuse away. Parting into a neutral vacancy and a distant ion is often lower, and is estimated apart, where both were calculated. That adds the vacancy's formation energy to that of the added ion that is its cell's lowest in r²SCAN, with no interaction or barrier. Charge 0 wasn't searched, since all three traps of one electron that we tested gave it to the band in a larger cell. A hop moves the defect by over 1.5 Å, or changes which anions are bonded to each other. It keeps its charge all the way, and in r²SCAN has a barrier back of at least 0.15 eV. Ways on which the charge leaves for a band weren't aimed at, and don't count. A move of under 2.5 Å counts only if the ion both loses a metal and gains one. Changing places with an O was hardly searched. A hop may only cross the void that it's in, and leaving that can take several times as much, so the lowest doesn't show how mobile it is. Its hops were aimed at places between the film's atoms. Most leave its own site vacant, though an O may move in. Those by way of a second vacancy, which may be far lower, weren't searched. A hop's barrier is r²SCAN's highest saddle over the start, with no zero-point energy or correction for images. Where it has several, those within 0.1 eV of that one were tested too, and some lower ones, as where its prefactor is large. Its rate adds the waiting time over any of them that lengthens the wait by a quarter or more in some method. An untested one may still be the slowest. A rate is along that one way, and counts no time in any minimum but the start. A hop's end may fall further. A single hop may be undone, so these aren't the activation energies of diffusion. A hop is a site's lowest of its sort in r²SCAN, even where the defect would sooner ionise. A site has no value where none of that sort was converged, and may have none where its search suggests a lower one, so those that have one needn't be typical. Nor has it one in a method in which the hop is shallow, with a filled level at its start or a counted saddle over the conduction edge or within 0.3 eV of it. Of a site's hops that end with the same sort of bonds among anions, only the lowest counts, and none does where a lower way was left unjoined. Rates are from harmonic transition-state theory with quantum modes and no thermal expansion, times Skodje and Truhlar's tunnelling factor for a parabolic barrier. A prefactor is one saddle's rate divided by exp(−barrier/kT), so it includes the zero-point energy, which the barrier leaves out. Every method's rate has r²SCAN's prefactor, in which any other mode within 15 cm⁻¹ of zero counts as 15. Two sites that lead to one form and hop count once. The methods share their sites, so they can agree on a difference that is only the sites' scatter. At 14 sites of seven such defects in two compositions, r²SCAN's search was repeated with about twice the starts and paths. Two, of F and Cl in an O's place, found lower starts and hadn't ended. Of the others' 14 lowest barriers, eight stayed within 0.05 eV, and six fell, by 3 to 23%, so a lower hop is often missed. Converged again in cells four times as large, in r²SCAN at the lower cutoff, 13 barriers moved by 0.06 eV (root mean square; 4% of their mean), and one of them by about 20%. Another, which moves 26 atoms, didn't converge there. At the same structures, 94 r²SCAN barriers, none of them O₂'s, differed in VASP by 0.05 eV (root mean square; 4% of their mean), and the oxide ion's by 9%. Against the RPA at the same structures, 131 barriers of F, Cl, N₂ and the oxide ion differed by 8% in r²SCAN, 4% in HSE06, 5% in DD-PBE0 and 14% in HISS (root mean squares, over their mean of 1.3 eV). These defects' prefactors weren't tested, and nor was the harmonic approximation. We know of no measured barrier or rate that is surely this defect's, so these values are unchecked."], "members": [{"member": "In:Ga:Zn = 1:0:2, cooled at 10 K/ps", "note": "Over 12 of 14 sites, with a standard error of about 1.50.", "r²SCAN": 4.3, "HSE06": 4.2, "DD-PBE0": 4.2, "HISS": 3.8, "HSE06, relaxed": 4.3}, {"member": "In:Ga:Zn = 1:1:4, cooled at 10 K/ps", "note": "Over 11 of 12 sites, with a standard error of about 1.50.", "r²SCAN": 2.9, "HSE06": 2.5, "DD-PBE0": 2.4, "HISS": 1.6, "HSE06, relaxed": 2.5}, {"member": "In:Ga:Zn = 0:1:2, cooled at 30 K/ps", "note": "Over 11 of 14 sites, with a standard error of about 0.90. Those that have it needn't be typical.", "r²SCAN": 0.9, "HSE06": 0.3, "DD-PBE0": 0.1, "HISS": -0.5, "HSE06, relaxed": 0.3}], "agreement": {"margin": 2.12, "all methods": {"on_each_member's_sign": {"agree": 1, "disagree": 0, "too_close_to_tell": 2}, "on_each_pair's_order": {"agree": 1, "disagree": 0, "too_close_to_tell": 2}}, "HSE06 against r²SCAN": {"on_each_member's_sign": {"agree": 2, "disagree": 0, "too_close_to_tell": 1}, "on_each_pair's_order": {"agree": 1, "disagree": 0, "too_close_to_tell": 2}, "mean_difference": -0.367, "mean_absolute_difference_as_percent_of_the_mean_size": 13.6, "mean_absolute_difference_in_changes_between_members_as_percent_of_their_mean_size": 14.7}, "DD-PBE0 against r²SCAN": {"on_each_member's_sign": {"agree": 2, "disagree": 0, "too_close_to_tell": 1}, "on_each_pair's_order": {"agree": 1, "disagree": 0, "too_close_to_tell": 2}, "mean_difference": -0.467, "mean_absolute_difference_as_percent_of_the_mean_size": 17.3, "mean_absolute_difference_in_changes_between_members_as_percent_of_their_mean_size": 20.6}, "HISS against r²SCAN": {"on_each_member's_sign": {"agree": 1, "disagree": 0, "too_close_to_tell": 2}, "on_each_pair's_order": {"agree": 1, "disagree": 0, "too_close_to_tell": 2}, "mean_difference": -1.07, "mean_absolute_difference_as_percent_of_the_mean_size": 39.5, "mean_absolute_difference_in_changes_between_members_as_percent_of_their_mean_size": 26.5}, "HSE06, relaxed against r²SCAN": {"on_each_member's_sign": {"agree": 2, "disagree": 0, "too_close_to_tell": 1}, "on_each_pair's_order": {"agree": 1, "disagree": 0, "too_close_to_tell": 2}, "mean_difference": -0.333, "mean_absolute_difference_as_percent_of_the_mean_size": 12.3, "mean_absolute_difference_in_changes_between_members_as_percent_of_their_mean_size": 17.6}}}, {"quantity": "the mean over sites of the formation energy at charge +1, in eV", "methods_and_checks": ["Plane-wave PAW DFT in our DFT code, in periodic amorphous cells of about 72 metal atoms that a learned potential quenched and r²SCAN relaxed. r²SCAN found the structures, and the hybrids are single points there. DD-PBE0 has 1/ε∞ of exact exchange, and HISS is a double range-separated hybrid. Each site is an O that was chosen at random, apart from its cell's others. \"HSE06, relaxed\" is no single point, but has each structure converged again in HSE06. At each charge DFT relaxed starting structures about the site. Where a first round of those gave a form of the wanted sort, with an even number of electrons, a learned potential proposed more. The lowest form of that sort was taken, which needn't be the lowest in the cell. Where hops were searched, it then settled, step by step, into any lower minimum that it reaches with its charge kept, either over less than 0.2 eV or, if that minimum is no hop away, by a way no higher than its lowest hop. The film wasn't annealed about it. At +1 it's the ion F⁻ at the chosen O's site, or within 2.5 Å of it. At −1, r²SCAN searched for a form that traps two further electrons on metals, of which one lies within 4.2 Å of that site or of the ion. Where there is none, or the level (+1/−1) lies over the conduction edge, it's a shallow donor as far as this search shows, and any such trap is at most metastable. Its starts had the ion at or beside its site, so that form and level are for an ion that has had no time to diffuse away. Parting into a neutral vacancy and a distant ion is often lower, and is estimated apart, where both were calculated. That adds the vacancy's formation energy to that of the added ion that is its cell's lowest in r²SCAN, with no interaction or barrier. Charge 0 wasn't searched, since all three traps of one electron that we tested gave it to the band in a larger cell. A formation energy has the Fermi level at the same method's conduction edge, counts F from ½F₂ and O from ½O₂ at rest, and has Kumagai and Oba's correction for a charge's images. A level (q/q′) is the Fermi level at which those charges' lowest forms tie. Unless they say otherwise, levels are counted from the same method's conduction edge in the perfect cell, with its atoms at rest, so a positive one is in the band. The valence edge is that cell's highest filled level, and a level under it means that the holes would rather be in the band. Two charges' forms may lie at different places, and what is calculated from both then includes the energy of that move. A site that has no such form, as one that traps nothing, has no value. Two sites that lead to one form count once. The methods share their sites, so they can agree on a difference that is only the sites' scatter. At 30 sites of ten such defects in three compositions, r²SCAN's search was repeated with up to twice the starts and other random shakes. Of their 55 forms, 51 kept their energy within 0.05 eV. The other four differed by 0.3 to 0.5 eV (20 to 35% of r²SCAN's mean gap), two each way, so a search can miss a lower form. The two that fell were among the five traps beside F or Cl, so the level (+1/−1) may well be too high, there by 0.15 eV. In cells four times as large, relaxed again in r²SCAN at the lower cutoff and with no new search, 55 formation energies moved by 0.13 eV, and 39 levels by 0.12 (root mean squares; both about 9% of that gap). Those of charged added O, of two holes and of two trapped electrons moved by up to 0.5. At the same structures, 16 r²SCAN levels differed in VASP by 0.04 eV, and 47 formation energies by 0.08 (root mean squares; 3 and 6% of that gap). From each method's conduction edge, 27 two-electron levels of added O, and of N, F or Cl in an O's place, lay on average 0.60 eV higher in r²SCAN than in the RPA with G₀W₀'s edge, and 0.42 higher in HSE06 (20 and 14% of G₀W₀'s gap). DD-PBE0's and HISS's differed from the RPA's by 2 and 4% of it (root mean squares). No energy or level of this defect in an amorphous film was compared with a measurement, so those and their trends with composition are unchecked. In crystals, the enthalpies of making ZnF₂ and GaF₃ from their metals' oxides and F₂, with O₂ given off, were compared with measured ones, at 298 K and with r²SCAN's harmonic modes. HSE06's were 2.5% off (0.05 eV for each F; a root mean square), within our bar of 0.2 eV, r²SCAN's and DD-PBE0's 3%, and HISS's 6%. In crystalline In₂O₃ and ZnO, r²SCAN's search found no form that traps further electrons. That agrees with measured films of In₂O₃ and (Mg,Zn)O, in which F is a shallow donor, though most of their F gives no carrier. HSE06's gap of amorphous InGaZnO₄ is 21% under measured ones, and DD-PBE0's and HISS's are 8 to 9% over."], "members": [{"member": "In:Ga:Zn = 1:0:2, cooled at 10 K/ps", "note": "Over 14 of 14 sites, with a standard error of about 0.09. At 3 of the 14 sites r²SCAN found no trap for further electrons at the defect. Hops were searched at 12 sites, which lets a form settle lower.", "r²SCAN": -1.57, "HSE06": -1.4, "DD-PBE0": -1.1, "HISS": -1.11, "HSE06, relaxed": -1.37}, {"member": "In:Ga:Zn = 1:1:4, cooled at 10 K/ps", "note": "Over 12 of 12 sites, with a standard error of about 0.08. Hops were searched at 12 sites, which lets a form settle lower.", "r²SCAN": -1.04, "HSE06": -0.8, "DD-PBE0": -0.43, "HISS": -0.46, "HSE06, relaxed": -0.78}, {"member": "In:Ga:Zn = 0:1:2, cooled at 30 K/ps", "note": "Over 14 of 14 sites, with a standard error of about 0.11. Hops were searched at 14 sites, which lets a form settle lower.", "r²SCAN": -0.8, "HSE06": -0.54, "DD-PBE0": -0.07, "HISS": -0.25, "HSE06, relaxed": -0.53}], "agreement": {"margin": 0.16, "all methods": {"on_each_member's_sign": {"agree": 2, "disagree": 0, "too_close_to_tell": 1}, "on_each_pair's_order": {"agree": 3, "disagree": 0}}, "HSE06 against r²SCAN": {"on_each_member's_sign": {"agree": 3, "disagree": 0}, "on_each_pair's_order": {"agree": 3, "disagree": 0}, "mean_difference": 0.223, "mean_absolute_difference_as_percent_of_the_mean_size": 19.6, "mean_absolute_difference_in_changes_between_members_as_percent_of_their_mean_size": 11.7}, "DD-PBE0 against r²SCAN": {"on_each_member's_sign": {"agree": 2, "disagree": 0, "too_close_to_tell": 1}, "on_each_pair's_order": {"agree": 3, "disagree": 0}, "mean_difference": 0.603, "mean_absolute_difference_as_percent_of_the_mean_size": 53.1, "mean_absolute_difference_in_changes_between_members_as_percent_of_their_mean_size": 33.8}, "HISS against r²SCAN": {"on_each_member's_sign": {"agree": 3, "disagree": 0}, "on_each_pair's_order": {"agree": 3, "disagree": 0}, "mean_difference": 0.53, "mean_absolute_difference_as_percent_of_the_mean_size": 46.6, "mean_absolute_difference_in_changes_between_members_as_percent_of_their_mean_size": 15.6}, "HSE06, relaxed against r²SCAN": {"on_each_member's_sign": {"agree": 3, "disagree": 0}, "on_each_pair's_order": {"agree": 3, "disagree": 0}, "mean_difference": 0.243, "mean_absolute_difference_as_percent_of_the_mean_size": 21.4, "mean_absolute_difference_in_changes_between_members_as_percent_of_their_mean_size": 9.1}}}, {"quantity": "the mean over sites of the Fermi level at which the ion at charge +1 would take two electrons and part into a neutral vacancy and a distant ion, from the conduction edge, in eV", "methods_and_checks": ["Plane-wave PAW DFT in our DFT code, in periodic amorphous cells of about 72 metal atoms that a learned potential quenched and r²SCAN relaxed. r²SCAN found the structures, and the hybrids are single points there. DD-PBE0 has 1/ε∞ of exact exchange, and HISS is a double range-separated hybrid. Each site is an O that was chosen at random, apart from its cell's others. \"HSE06, relaxed\" is no single point, but has each structure converged again in HSE06. At each charge DFT relaxed starting structures about the site. Where a first round of those gave a form of the wanted sort, with an even number of electrons, a learned potential proposed more. The lowest form of that sort was taken, which needn't be the lowest in the cell. Where hops were searched, it then settled, step by step, into any lower minimum that it reaches with its charge kept, either over less than 0.2 eV or, if that minimum is no hop away, by a way no higher than its lowest hop. The film wasn't annealed about it. At +1 it's the ion F⁻ at the chosen O's site, or within 2.5 Å of it. At −1, r²SCAN searched for a form that traps two further electrons on metals, of which one lies within 4.2 Å of that site or of the ion. Where there is none, or the level (+1/−1) lies over the conduction edge, it's a shallow donor as far as this search shows, and any such trap is at most metastable. Its starts had the ion at or beside its site, so that form and level are for an ion that has had no time to diffuse away. Parting into a neutral vacancy and a distant ion is often lower, and is estimated apart, where both were calculated. That adds the vacancy's formation energy to that of the added ion that is its cell's lowest in r²SCAN, with no interaction or barrier. Charge 0 wasn't searched, since all three traps of one electron that we tested gave it to the band in a larger cell. A formation energy has the Fermi level at the same method's conduction edge, counts F from ½F₂ and O from ½O₂ at rest, and has Kumagai and Oba's correction for a charge's images. A level (q/q′) is the Fermi level at which those charges' lowest forms tie. Unless they say otherwise, levels are counted from the same method's conduction edge in the perfect cell, with its atoms at rest, so a positive one is in the band. The valence edge is that cell's highest filled level, and a level under it means that the holes would rather be in the band. Two charges' forms may lie at different places, and what is calculated from both then includes the energy of that move. A site that has no such form, as one that traps nothing, has no value. Two sites that lead to one form count once. The methods share their sites, so they can agree on a difference that is only the sites' scatter. At 30 sites of ten such defects in three compositions, r²SCAN's search was repeated with up to twice the starts and other random shakes. Of their 55 forms, 51 kept their energy within 0.05 eV. The other four differed by 0.3 to 0.5 eV (20 to 35% of r²SCAN's mean gap), two each way, so a search can miss a lower form. The two that fell were among the five traps beside F or Cl, so the level (+1/−1) may well be too high, there by 0.15 eV. In cells four times as large, relaxed again in r²SCAN at the lower cutoff and with no new search, 55 formation energies moved by 0.13 eV, and 39 levels by 0.12 (root mean squares; both about 9% of that gap). Those of charged added O, of two holes and of two trapped electrons moved by up to 0.5. At the same structures, 16 r²SCAN levels differed in VASP by 0.04 eV, and 47 formation energies by 0.08 (root mean squares; 3 and 6% of that gap). From each method's conduction edge, 27 two-electron levels of added O, and of N, F or Cl in an O's place, lay on average 0.60 eV higher in r²SCAN than in the RPA with G₀W₀'s edge, and 0.42 higher in HSE06 (20 and 14% of G₀W₀'s gap). DD-PBE0's and HISS's differed from the RPA's by 2 and 4% of it (root mean squares). No energy or level of this defect in an amorphous film was compared with a measurement, so those and their trends with composition are unchecked. In crystals, the enthalpies of making ZnF₂ and GaF₃ from their metals' oxides and F₂, with O₂ given off, were compared with measured ones, at 298 K and with r²SCAN's harmonic modes. HSE06's were 2.5% off (0.05 eV for each F; a root mean square), within our bar of 0.2 eV, r²SCAN's and DD-PBE0's 3%, and HISS's 6%. In crystalline In₂O₃ and ZnO, r²SCAN's search found no form that traps further electrons. That agrees with measured films of In₂O₃ and (Mg,Zn)O, in which F is a shallow donor, though most of their F gives no carrier. HSE06's gap of amorphous InGaZnO₄ is 21% under measured ones, and DD-PBE0's and HISS's are 8 to 9% over."], "members": [{"member": "In:Ga:Zn = 1:0:2, cooled at 10 K/ps", "note": "Over 11 of 14 sites, with a standard error of about 0.07. Those that have it needn't be typical. At 4 of the 11 the vacancy is shallow in r²SCAN. Hops were searched at 12 sites, which lets a form settle lower.", "r²SCAN": 0.84, "HSE06": 0.69, "DD-PBE0": 0.39, "HISS": 0.44, "HSE06, relaxed": 0.66}, {"member": "In:Ga:Zn = 1:1:4, cooled at 10 K/ps", "note": "Over 9 of 12 sites, with a standard error of about 0.07. Those that have it needn't be typical. Hops were searched at 12 sites, which lets a form settle lower.", "r²SCAN": 0.73, "HSE06": 0.54, "DD-PBE0": 0.17, "HISS": 0.31, "HSE06, relaxed": 0.51}, {"member": "In:Ga:Zn = 0:1:2, cooled at 30 K/ps", "note": "Over 12 of 14 sites, with a standard error of about 0.07. Hops were searched at 14 sites, which lets a form settle lower.", "r²SCAN": 0.46, "HSE06": 0.22, "DD-PBE0": -0.26, "HISS": -0.06, "HSE06, relaxed": 0.21}], "agreement": {"margin": 0.1, "all methods": {"on_each_member's_sign": {"agree": 2, "disagree": 1}, "on_each_pair's_order": {"agree": 3, "disagree": 0}}, "HSE06 against r²SCAN": {"on_each_member's_sign": {"agree": 3, "disagree": 0}, "on_each_pair's_order": {"agree": 3, "disagree": 0}, "mean_difference": -0.193, "mean_absolute_difference_as_percent_of_the_mean_size": 28.6, "mean_absolute_difference_in_changes_between_members_as_percent_of_their_mean_size": 23.7}, "DD-PBE0 against r²SCAN": {"on_each_member's_sign": {"agree": 2, "disagree": 1}, "on_each_pair's_order": {"agree": 3, "disagree": 0}, "mean_difference": -0.577, "mean_absolute_difference_as_percent_of_the_mean_size": 85.2, "mean_absolute_difference_in_changes_between_members_as_percent_of_their_mean_size": 71.1}, "HISS against r²SCAN": {"on_each_member's_sign": {"agree": 2, "disagree": 0, "too_close_to_tell": 1}, "on_each_pair's_order": {"agree": 3, "disagree": 0}, "mean_difference": -0.447, "mean_absolute_difference_as_percent_of_the_mean_size": 66.0, "mean_absolute_difference_in_changes_between_members_as_percent_of_their_mean_size": 31.6}, "HSE06, relaxed against r²SCAN": {"on_each_member's_sign": {"agree": 3, "disagree": 0}, "on_each_pair's_order": {"agree": 3, "disagree": 0}, "mean_difference": -0.217, "mean_absolute_difference_as_percent_of_the_mean_size": 32.0, "mean_absolute_difference_in_changes_between_members_as_percent_of_their_mean_size": 18.4}}}, {"quantity": "the mean over sites of the energy of filling the same site's vacancy from ½F₂, from charge 0 to +1, with electrons at the conduction edge, in eV", "methods_and_checks": ["Plane-wave PAW DFT in our DFT code, in periodic amorphous cells of about 72 metal atoms that a learned potential quenched and r²SCAN relaxed. r²SCAN found the structures, and the hybrids are single points there. DD-PBE0 has 1/ε∞ of exact exchange, and HISS is a double range-separated hybrid. Each site is an O that was chosen at random, apart from its cell's others. \"HSE06, relaxed\" is no single point, but has each structure converged again in HSE06. At each charge DFT relaxed starting structures about the site. Where a first round of those gave a form of the wanted sort, with an even number of electrons, a learned potential proposed more. The lowest form of that sort was taken, which needn't be the lowest in the cell. Where hops were searched, it then settled, step by step, into any lower minimum that it reaches with its charge kept, either over less than 0.2 eV or, if that minimum is no hop away, by a way no higher than its lowest hop. The film wasn't annealed about it. At +1 it's the ion F⁻ at the chosen O's site, or within 2.5 Å of it. At −1, r²SCAN searched for a form that traps two further electrons on metals, of which one lies within 4.2 Å of that site or of the ion. Where there is none, or the level (+1/−1) lies over the conduction edge, it's a shallow donor as far as this search shows, and any such trap is at most metastable. Its starts had the ion at or beside its site, so that form and level are for an ion that has had no time to diffuse away. Parting into a neutral vacancy and a distant ion is often lower, and is estimated apart, where both were calculated. That adds the vacancy's formation energy to that of the added ion that is its cell's lowest in r²SCAN, with no interaction or barrier. Charge 0 wasn't searched, since all three traps of one electron that we tested gave it to the band in a larger cell. A formation energy has the Fermi level at the same method's conduction edge, counts F from ½F₂ and O from ½O₂ at rest, and has Kumagai and Oba's correction for a charge's images. A level (q/q′) is the Fermi level at which those charges' lowest forms tie. Unless they say otherwise, levels are counted from the same method's conduction edge in the perfect cell, with its atoms at rest, so a positive one is in the band. The valence edge is that cell's highest filled level, and a level under it means that the holes would rather be in the band. Two charges' forms may lie at different places, and what is calculated from both then includes the energy of that move. A site that has no such form, as one that traps nothing, has no value. Two sites that lead to one form count once. The methods share their sites, so they can agree on a difference that is only the sites' scatter. At 30 sites of ten such defects in three compositions, r²SCAN's search was repeated with up to twice the starts and other random shakes. Of their 55 forms, 51 kept their energy within 0.05 eV. The other four differed by 0.3 to 0.5 eV (20 to 35% of r²SCAN's mean gap), two each way, so a search can miss a lower form. The two that fell were among the five traps beside F or Cl, so the level (+1/−1) may well be too high, there by 0.15 eV. In cells four times as large, relaxed again in r²SCAN at the lower cutoff and with no new search, 55 formation energies moved by 0.13 eV, and 39 levels by 0.12 (root mean squares; both about 9% of that gap). Those of charged added O, of two holes and of two trapped electrons moved by up to 0.5. At the same structures, 16 r²SCAN levels differed in VASP by 0.04 eV, and 47 formation energies by 0.08 (root mean squares; 3 and 6% of that gap). From each method's conduction edge, 27 two-electron levels of added O, and of N, F or Cl in an O's place, lay on average 0.60 eV higher in r²SCAN than in the RPA with G₀W₀'s edge, and 0.42 higher in HSE06 (20 and 14% of G₀W₀'s gap). DD-PBE0's and HISS's differed from the RPA's by 2 and 4% of it (root mean squares). No energy or level of this defect in an amorphous film was compared with a measurement, so those and their trends with composition are unchecked. In crystals, the enthalpies of making ZnF₂ and GaF₃ from their metals' oxides and F₂, with O₂ given off, were compared with measured ones, at 298 K and with r²SCAN's harmonic modes. HSE06's were 2.5% off (0.05 eV for each F; a root mean square), within our bar of 0.2 eV, r²SCAN's and DD-PBE0's 3%, and HISS's 6%. In crystalline In₂O₃ and ZnO, r²SCAN's search found no form that traps further electrons. That agrees with measured films of In₂O₃ and (Mg,Zn)O, in which F is a shallow donor, though most of their F gives no carrier. HSE06's gap of amorphous InGaZnO₄ is 21% under measured ones, and DD-PBE0's and HISS's are 8 to 9% over."], "members": [{"member": "In:Ga:Zn = 1:0:2, cooled at 10 K/ps", "note": "Over 11 of 14 sites, with a standard error of about 0.14. Those that have it needn't be typical. Hops were searched at 12 sites, which lets a form settle lower.", "r²SCAN": -4.79, "HSE06": -4.41, "DD-PBE0": -4.13, "HISS": -4.56, "HSE06, relaxed": -4.38}, {"member": "In:Ga:Zn = 1:1:4, cooled at 10 K/ps", "note": "Over 9 of 12 sites, with a standard error of about 0.10. Those that have it needn't be typical. Hops were searched at 12 sites, which lets a form settle lower.", "r²SCAN": -4.69, "HSE06": -4.29, "DD-PBE0": -3.97, "HISS": -4.44, "HSE06, relaxed": -4.25}, {"member": "In:Ga:Zn = 0:1:2, cooled at 30 K/ps", "note": "Over 12 of 14 sites, with a standard error of about 0.11. Hops were searched at 14 sites, which lets a form settle lower.", "r²SCAN": -4.51, "HSE06": -4.09, "DD-PBE0": -3.71, "HISS": -4.16, "HSE06, relaxed": -4.06}], "agreement": {"margin": 0.2, "all methods": {"on_each_member's_sign": {"agree": 3, "disagree": 0}, "on_each_pair's_order": {"agree": 1, "disagree": 0, "too_close_to_tell": 2}}, "HSE06 against r²SCAN": {"on_each_member's_sign": {"agree": 3, "disagree": 0}, "on_each_pair's_order": {"agree": 1, "disagree": 0, "too_close_to_tell": 2}, "mean_difference": 0.4, "mean_absolute_difference_as_percent_of_the_mean_size": 8.6, "mean_absolute_difference_in_changes_between_members_as_percent_of_their_mean_size": null}, "DD-PBE0 against r²SCAN": {"on_each_member's_sign": {"agree": 3, "disagree": 0}, "on_each_pair's_order": {"agree": 1, "disagree": 0, "too_close_to_tell": 2}, "mean_difference": 0.727, "mean_absolute_difference_as_percent_of_the_mean_size": 15.6, "mean_absolute_difference_in_changes_between_members_as_percent_of_their_mean_size": null}, "HISS against r²SCAN": {"on_each_member's_sign": {"agree": 3, "disagree": 0}, "on_each_pair's_order": {"agree": 1, "disagree": 0, "too_close_to_tell": 2}, "mean_difference": 0.277, "mean_absolute_difference_as_percent_of_the_mean_size": 5.9, "mean_absolute_difference_in_changes_between_members_as_percent_of_their_mean_size": null}, "HSE06, relaxed against r²SCAN": {"on_each_member's_sign": {"agree": 3, "disagree": 0}, "on_each_pair's_order": {"agree": 1, "disagree": 0, "too_close_to_tell": 2}, "mean_difference": 0.433, "mean_absolute_difference_as_percent_of_the_mean_size": 9.3, "mean_absolute_difference_in_changes_between_members_as_percent_of_their_mean_size": null}}}, {"quantity": "the mean over sites of the energy of filling the same site's vacancy from ½F₂, from charge +2 to +1, with electrons at the conduction edge, in eV", "methods_and_checks": ["Plane-wave PAW DFT in our DFT code, in periodic amorphous cells of about 72 metal atoms that a learned potential quenched and r²SCAN relaxed. r²SCAN found the structures, and the hybrids are single points there. DD-PBE0 has 1/ε∞ of exact exchange, and HISS is a double range-separated hybrid. Each site is an O that was chosen at random, apart from its cell's others. \"HSE06, relaxed\" is no single point, but has each structure converged again in HSE06. At each charge DFT relaxed starting structures about the site. Where a first round of those gave a form of the wanted sort, with an even number of electrons, a learned potential proposed more. The lowest form of that sort was taken, which needn't be the lowest in the cell. Where hops were searched, it then settled, step by step, into any lower minimum that it reaches with its charge kept, either over less than 0.2 eV or, if that minimum is no hop away, by a way no higher than its lowest hop. The film wasn't annealed about it. At +1 it's the ion F⁻ at the chosen O's site, or within 2.5 Å of it. At −1, r²SCAN searched for a form that traps two further electrons on metals, of which one lies within 4.2 Å of that site or of the ion. Where there is none, or the level (+1/−1) lies over the conduction edge, it's a shallow donor as far as this search shows, and any such trap is at most metastable. Its starts had the ion at or beside its site, so that form and level are for an ion that has had no time to diffuse away. Parting into a neutral vacancy and a distant ion is often lower, and is estimated apart, where both were calculated. That adds the vacancy's formation energy to that of the added ion that is its cell's lowest in r²SCAN, with no interaction or barrier. Charge 0 wasn't searched, since all three traps of one electron that we tested gave it to the band in a larger cell. A formation energy has the Fermi level at the same method's conduction edge, counts F from ½F₂ and O from ½O₂ at rest, and has Kumagai and Oba's correction for a charge's images. A level (q/q′) is the Fermi level at which those charges' lowest forms tie. Unless they say otherwise, levels are counted from the same method's conduction edge in the perfect cell, with its atoms at rest, so a positive one is in the band. The valence edge is that cell's highest filled level, and a level under it means that the holes would rather be in the band. Two charges' forms may lie at different places, and what is calculated from both then includes the energy of that move. A site that has no such form, as one that traps nothing, has no value. Two sites that lead to one form count once. The methods share their sites, so they can agree on a difference that is only the sites' scatter. At 30 sites of ten such defects in three compositions, r²SCAN's search was repeated with up to twice the starts and other random shakes. Of their 55 forms, 51 kept their energy within 0.05 eV. The other four differed by 0.3 to 0.5 eV (20 to 35% of r²SCAN's mean gap), two each way, so a search can miss a lower form. The two that fell were among the five traps beside F or Cl, so the level (+1/−1) may well be too high, there by 0.15 eV. In cells four times as large, relaxed again in r²SCAN at the lower cutoff and with no new search, 55 formation energies moved by 0.13 eV, and 39 levels by 0.12 (root mean squares; both about 9% of that gap). Those of charged added O, of two holes and of two trapped electrons moved by up to 0.5. At the same structures, 16 r²SCAN levels differed in VASP by 0.04 eV, and 47 formation energies by 0.08 (root mean squares; 3 and 6% of that gap). From each method's conduction edge, 27 two-electron levels of added O, and of N, F or Cl in an O's place, lay on average 0.60 eV higher in r²SCAN than in the RPA with G₀W₀'s edge, and 0.42 higher in HSE06 (20 and 14% of G₀W₀'s gap). DD-PBE0's and HISS's differed from the RPA's by 2 and 4% of it (root mean squares). No energy or level of this defect in an amorphous film was compared with a measurement, so those and their trends with composition are unchecked. In crystals, the enthalpies of making ZnF₂ and GaF₃ from their metals' oxides and F₂, with O₂ given off, were compared with measured ones, at 298 K and with r²SCAN's harmonic modes. HSE06's were 2.5% off (0.05 eV for each F; a root mean square), within our bar of 0.2 eV, r²SCAN's and DD-PBE0's 3%, and HISS's 6%. In crystalline In₂O₃ and ZnO, r²SCAN's search found no form that traps further electrons. That agrees with measured films of In₂O₃ and (Mg,Zn)O, in which F is a shallow donor, though most of their F gives no carrier. HSE06's gap of amorphous InGaZnO₄ is 21% under measured ones, and DD-PBE0's and HISS's are 8 to 9% over."], "members": [{"member": "In:Ga:Zn = 1:0:2, cooled at 10 K/ps", "note": "Over 12 of 14 sites, with a standard error of about 0.22. Hops were searched at 12 sites, which lets a form settle lower.", "r²SCAN": -4.27, "HSE06": -4.25, "DD-PBE0": -4.57, "HISS": -4.99, "HSE06, relaxed": -4.28}, {"member": "In:Ga:Zn = 1:1:4, cooled at 10 K/ps", "note": "Over 9 of 12 sites, with a standard error of about 0.06. Those that have it needn't be typical. Hops were searched at 12 sites, which lets a form settle lower.", "r²SCAN": -4.68, "HSE06": -4.75, "DD-PBE0": -5.19, "HISS": -5.48, "HSE06, relaxed": -4.76}, {"member": "In:Ga:Zn = 0:1:2, cooled at 30 K/ps", "note": "Over 12 of 14 sites, with a standard error of about 0.13. Hops were searched at 14 sites, which lets a form settle lower.", "r²SCAN": -4.9, "HSE06": -5.04, "DD-PBE0": -5.65, "HISS": -5.77, "HSE06, relaxed": -5.04}], "agreement": {"margin": 0.31, "all methods": {"on_each_member's_sign": {"agree": 3, "disagree": 0}, "on_each_pair's_order": {"agree": 2, "disagree": 0, "too_close_to_tell": 1}}, "HSE06 against r²SCAN": {"on_each_member's_sign": {"agree": 3, "disagree": 0}, "on_each_pair's_order": {"agree": 2, "disagree": 0, "too_close_to_tell": 1}, "mean_difference": -0.0633, "mean_absolute_difference_as_percent_of_the_mean_size": 1.7, "mean_absolute_difference_in_changes_between_members_as_percent_of_their_mean_size": 25.4}, "DD-PBE0 against r²SCAN": {"on_each_member's_sign": {"agree": 3, "disagree": 0}, "on_each_pair's_order": {"agree": 2, "disagree": 0, "too_close_to_tell": 1}, "mean_difference": -0.52, "mean_absolute_difference_as_percent_of_the_mean_size": 11.3, "mean_absolute_difference_in_changes_between_members_as_percent_of_their_mean_size": 71.4}, "HISS against r²SCAN": {"on_each_member's_sign": {"agree": 3, "disagree": 0}, "on_each_pair's_order": {"agree": 2, "disagree": 0, "too_close_to_tell": 1}, "mean_difference": -0.797, "mean_absolute_difference_as_percent_of_the_mean_size": 17.3, "mean_absolute_difference_in_changes_between_members_as_percent_of_their_mean_size": 23.8}, "HSE06, relaxed against r²SCAN": {"on_each_member's_sign": {"agree": 3, "disagree": 0}, "on_each_pair's_order": {"agree": 2, "disagree": 0, "too_close_to_tell": 1}, "mean_difference": -0.0767, "mean_absolute_difference_as_percent_of_the_mean_size": 1.7, "mean_absolute_difference_in_changes_between_members_as_percent_of_their_mean_size": 20.6}}}, {"quantity": "the mean over sites of the level (+1/−1) from the conduction edge, in eV", "methods_and_checks": ["Plane-wave PAW DFT in our DFT code, in periodic amorphous cells of about 72 metal atoms that a learned potential quenched and r²SCAN relaxed. r²SCAN found the structures, and the hybrids are single points there. DD-PBE0 has 1/ε∞ of exact exchange, and HISS is a double range-separated hybrid. Each site is an O that was chosen at random, apart from its cell's others. \"HSE06, relaxed\" is no single point, but has each structure converged again in HSE06. At each charge DFT relaxed starting structures about the site. Where a first round of those gave a form of the wanted sort, with an even number of electrons, a learned potential proposed more. The lowest form of that sort was taken, which needn't be the lowest in the cell. Where hops were searched, it then settled, step by step, into any lower minimum that it reaches with its charge kept, either over less than 0.2 eV or, if that minimum is no hop away, by a way no higher than its lowest hop. The film wasn't annealed about it. At +1 it's the ion F⁻ at the chosen O's site, or within 2.5 Å of it. At −1, r²SCAN searched for a form that traps two further electrons on metals, of which one lies within 4.2 Å of that site or of the ion. Where there is none, or the level (+1/−1) lies over the conduction edge, it's a shallow donor as far as this search shows, and any such trap is at most metastable. Its starts had the ion at or beside its site, so that form and level are for an ion that has had no time to diffuse away. Parting into a neutral vacancy and a distant ion is often lower, and is estimated apart, where both were calculated. That adds the vacancy's formation energy to that of the added ion that is its cell's lowest in r²SCAN, with no interaction or barrier. Charge 0 wasn't searched, since all three traps of one electron that we tested gave it to the band in a larger cell. A formation energy has the Fermi level at the same method's conduction edge, counts F from ½F₂ and O from ½O₂ at rest, and has Kumagai and Oba's correction for a charge's images. A level (q/q′) is the Fermi level at which those charges' lowest forms tie. Unless they say otherwise, levels are counted from the same method's conduction edge in the perfect cell, with its atoms at rest, so a positive one is in the band. The valence edge is that cell's highest filled level, and a level under it means that the holes would rather be in the band. Two charges' forms may lie at different places, and what is calculated from both then includes the energy of that move. A site that has no such form, as one that traps nothing, has no value. Two sites that lead to one form count once. The methods share their sites, so they can agree on a difference that is only the sites' scatter. At 30 sites of ten such defects in three compositions, r²SCAN's search was repeated with up to twice the starts and other random shakes. Of their 55 forms, 51 kept their energy within 0.05 eV. The other four differed by 0.3 to 0.5 eV (20 to 35% of r²SCAN's mean gap), two each way, so a search can miss a lower form. The two that fell were among the five traps beside F or Cl, so the level (+1/−1) may well be too high, there by 0.15 eV. In cells four times as large, relaxed again in r²SCAN at the lower cutoff and with no new search, 55 formation energies moved by 0.13 eV, and 39 levels by 0.12 (root mean squares; both about 9% of that gap). Those of charged added O, of two holes and of two trapped electrons moved by up to 0.5. At the same structures, 16 r²SCAN levels differed in VASP by 0.04 eV, and 47 formation energies by 0.08 (root mean squares; 3 and 6% of that gap). From each method's conduction edge, 27 two-electron levels of added O, and of N, F or Cl in an O's place, lay on average 0.60 eV higher in r²SCAN than in the RPA with G₀W₀'s edge, and 0.42 higher in HSE06 (20 and 14% of G₀W₀'s gap). DD-PBE0's and HISS's differed from the RPA's by 2 and 4% of it (root mean squares). No energy or level of this defect in an amorphous film was compared with a measurement, so those and their trends with composition are unchecked. In crystals, the enthalpies of making ZnF₂ and GaF₃ from their metals' oxides and F₂, with O₂ given off, were compared with measured ones, at 298 K and with r²SCAN's harmonic modes. HSE06's were 2.5% off (0.05 eV for each F; a root mean square), within our bar of 0.2 eV, r²SCAN's and DD-PBE0's 3%, and HISS's 6%. In crystalline In₂O₃ and ZnO, r²SCAN's search found no form that traps further electrons. That agrees with measured films of In₂O₃ and (Mg,Zn)O, in which F is a shallow donor, though most of their F gives no carrier. HSE06's gap of amorphous InGaZnO₄ is 21% under measured ones, and DD-PBE0's and HISS's are 8 to 9% over."], "members": [{"member": "In:Ga:Zn = 1:0:2, cooled at 10 K/ps", "note": "Over 11 of 14 sites, with a standard error of about 0.13. It leaves out the 3 at which r²SCAN found no trap. At 10 of the 11 the trap is shallow in r²SCAN, and a larger cell may not hold it. Hops were searched at 12 sites, which lets a form settle lower.", "r²SCAN": 1.16, "HSE06": 0.99, "DD-PBE0": 0.69, "HISS": 0.74, "HSE06, relaxed": 0.96}, {"member": "In:Ga:Zn = 1:1:4, cooled at 10 K/ps", "note": "Over 12 of 12 sites, with a standard error of about 0.08. At 8 of the 12 the trap is shallow in r²SCAN, and a larger cell may not hold it. Hops were searched at 12 sites, which lets a form settle lower.", "r²SCAN": 0.94, "HSE06": 0.75, "DD-PBE0": 0.38, "HISS": 0.5, "HSE06, relaxed": 0.72}, {"member": "In:Ga:Zn = 0:1:2, cooled at 30 K/ps", "note": "Over 14 of 14 sites, with a standard error of about 0.07. At 5 of the 14 the trap is shallow in r²SCAN, and a larger cell may not hold it. Hops were searched at 14 sites, which lets a form settle lower.", "r²SCAN": 0.61, "HSE06": 0.39, "DD-PBE0": -0.08, "HISS": 0.16, "HSE06, relaxed": 0.37}], "agreement": {"margin": 0.18, "all methods": {"on_each_member's_sign": {"agree": 2, "disagree": 0, "too_close_to_tell": 1}, "on_each_pair's_order": {"agree": 3, "disagree": 0}}, "HSE06 against r²SCAN": {"on_each_member's_sign": {"agree": 3, "disagree": 0}, "on_each_pair's_order": {"agree": 3, "disagree": 0}, "mean_difference": -0.193, "mean_absolute_difference_as_percent_of_the_mean_size": 21.4, "mean_absolute_difference_in_changes_between_members_as_percent_of_their_mean_size": 9.1}, "DD-PBE0 against r²SCAN": {"on_each_member's_sign": {"agree": 2, "disagree": 0, "too_close_to_tell": 1}, "on_each_pair's_order": {"agree": 3, "disagree": 0}, "mean_difference": -0.573, "mean_absolute_difference_as_percent_of_the_mean_size": 63.5, "mean_absolute_difference_in_changes_between_members_as_percent_of_their_mean_size": 40.0}, "HISS against r²SCAN": {"on_each_member's_sign": {"agree": 2, "disagree": 0, "too_close_to_tell": 1}, "on_each_pair's_order": {"agree": 3, "disagree": 0}, "mean_difference": -0.437, "mean_absolute_difference_as_percent_of_the_mean_size": 48.3, "mean_absolute_difference_in_changes_between_members_as_percent_of_their_mean_size": 5.5}, "HSE06, relaxed against r²SCAN": {"on_each_member's_sign": {"agree": 3, "disagree": 0}, "on_each_pair's_order": {"agree": 3, "disagree": 0}, "mean_difference": -0.22, "mean_absolute_difference_as_percent_of_the_mean_size": 24.4, "mean_absolute_difference_in_changes_between_members_as_percent_of_their_mean_size": 7.3}}}, {"quantity": "the mean over sites of the formation energy at charge −1, in eV", "methods_and_checks": ["Plane-wave PAW DFT in our DFT code, in periodic amorphous cells of about 72 metal atoms that a learned potential quenched and r²SCAN relaxed. r²SCAN found the structures, and the hybrids are single points there. DD-PBE0 has 1/ε∞ of exact exchange, and HISS is a double range-separated hybrid. Each site is an O that was chosen at random, apart from its cell's others. \"HSE06, relaxed\" is no single point, but has each structure converged again in HSE06. At each charge DFT relaxed starting structures about the site. Where a first round of those gave a form of the wanted sort, with an even number of electrons, a learned potential proposed more. The lowest form of that sort was taken, which needn't be the lowest in the cell. Where hops were searched, it then settled, step by step, into any lower minimum that it reaches with its charge kept, either over less than 0.2 eV or, if that minimum is no hop away, by a way no higher than its lowest hop. The film wasn't annealed about it. At +1 it's the ion F⁻ at the chosen O's site, or within 2.5 Å of it. At −1, r²SCAN searched for a form that traps two further electrons on metals, of which one lies within 4.2 Å of that site or of the ion. Where there is none, or the level (+1/−1) lies over the conduction edge, it's a shallow donor as far as this search shows, and any such trap is at most metastable. Its starts had the ion at or beside its site, so that form and level are for an ion that has had no time to diffuse away. Parting into a neutral vacancy and a distant ion is often lower, and is estimated apart, where both were calculated. That adds the vacancy's formation energy to that of the added ion that is its cell's lowest in r²SCAN, with no interaction or barrier. Charge 0 wasn't searched, since all three traps of one electron that we tested gave it to the band in a larger cell. A formation energy has the Fermi level at the same method's conduction edge, counts F from ½F₂ and O from ½O₂ at rest, and has Kumagai and Oba's correction for a charge's images. A level (q/q′) is the Fermi level at which those charges' lowest forms tie. Unless they say otherwise, levels are counted from the same method's conduction edge in the perfect cell, with its atoms at rest, so a positive one is in the band. The valence edge is that cell's highest filled level, and a level under it means that the holes would rather be in the band. Two charges' forms may lie at different places, and what is calculated from both then includes the energy of that move. A site that has no such form, as one that traps nothing, has no value. Two sites that lead to one form count once. The methods share their sites, so they can agree on a difference that is only the sites' scatter. At 30 sites of ten such defects in three compositions, r²SCAN's search was repeated with up to twice the starts and other random shakes. Of their 55 forms, 51 kept their energy within 0.05 eV. The other four differed by 0.3 to 0.5 eV (20 to 35% of r²SCAN's mean gap), two each way, so a search can miss a lower form. The two that fell were among the five traps beside F or Cl, so the level (+1/−1) may well be too high, there by 0.15 eV. In cells four times as large, relaxed again in r²SCAN at the lower cutoff and with no new search, 55 formation energies moved by 0.13 eV, and 39 levels by 0.12 (root mean squares; both about 9% of that gap). Those of charged added O, of two holes and of two trapped electrons moved by up to 0.5. At the same structures, 16 r²SCAN levels differed in VASP by 0.04 eV, and 47 formation energies by 0.08 (root mean squares; 3 and 6% of that gap). From each method's conduction edge, 27 two-electron levels of added O, and of N, F or Cl in an O's place, lay on average 0.60 eV higher in r²SCAN than in the RPA with G₀W₀'s edge, and 0.42 higher in HSE06 (20 and 14% of G₀W₀'s gap). DD-PBE0's and HISS's differed from the RPA's by 2 and 4% of it (root mean squares). No energy or level of this defect in an amorphous film was compared with a measurement, so those and their trends with composition are unchecked. In crystals, the enthalpies of making ZnF₂ and GaF₃ from their metals' oxides and F₂, with O₂ given off, were compared with measured ones, at 298 K and with r²SCAN's harmonic modes. HSE06's were 2.5% off (0.05 eV for each F; a root mean square), within our bar of 0.2 eV, r²SCAN's and DD-PBE0's 3%, and HISS's 6%. In crystalline In₂O₃ and ZnO, r²SCAN's search found no form that traps further electrons. That agrees with measured films of In₂O₃ and (Mg,Zn)O, in which F is a shallow donor, though most of their F gives no carrier. HSE06's gap of amorphous InGaZnO₄ is 21% under measured ones, and DD-PBE0's and HISS's are 8 to 9% over."], "members": [{"member": "In:Ga:Zn = 1:0:2, cooled at 10 K/ps", "note": "Over 11 of 14 sites, with a standard error of about 0.19. Those that have it needn't be typical. At 3 of the 14 sites r²SCAN found no trap for further electrons at the defect. At 10 of the 11 the trap is shallow in r²SCAN, and a larger cell may not hold it. Hops were searched at 12 sites, which lets a form settle lower.", "r²SCAN": 0.76, "HSE06": 0.59, "DD-PBE0": 0.29, "HISS": 0.37, "HSE06, relaxed": 0.55}, {"member": "In:Ga:Zn = 1:1:4, cooled at 10 K/ps", "note": "Over 12 of 12 sites, with a standard error of about 0.13. At 8 of the 12 the trap is shallow in r²SCAN, and a larger cell may not hold it. Hops were searched at 12 sites, which lets a form settle lower.", "r²SCAN": 0.84, "HSE06": 0.7, "DD-PBE0": 0.34, "HISS": 0.54, "HSE06, relaxed": 0.66}, {"member": "In:Ga:Zn = 0:1:2, cooled at 30 K/ps", "note": "Over 14 of 14 sites, with a standard error of about 0.13. At 5 of the 14 the trap is shallow in r²SCAN, and a larger cell may not hold it. Hops were searched at 14 sites, which lets a form settle lower.", "r²SCAN": 0.42, "HSE06": 0.24, "DD-PBE0": -0.23, "HISS": 0.07, "HSE06, relaxed": 0.22}], "agreement": {"margin": 0.27, "all methods": {"on_each_member's_sign": {"agree": 2, "disagree": 0, "too_close_to_tell": 1}, "on_each_pair's_order": {"agree": 2, "disagree": 0, "too_close_to_tell": 1}}, "HSE06 against r²SCAN": {"on_each_member's_sign": {"agree": 2, "disagree": 0, "too_close_to_tell": 1}, "on_each_pair's_order": {"agree": 2, "disagree": 0, "too_close_to_tell": 1}, "mean_difference": -0.163, "mean_absolute_difference_as_percent_of_the_mean_size": 24.3, "mean_absolute_difference_in_changes_between_members_as_percent_of_their_mean_size": 9.5}, "DD-PBE0 against r²SCAN": {"on_each_member's_sign": {"agree": 2, "disagree": 0, "too_close_to_tell": 1}, "on_each_pair's_order": {"agree": 2, "disagree": 0, "too_close_to_tell": 1}, "mean_difference": -0.54, "mean_absolute_difference_as_percent_of_the_mean_size": 80.2, "mean_absolute_difference_in_changes_between_members_as_percent_of_their_mean_size": 42.9}, "HISS against r²SCAN": {"on_each_member's_sign": {"agree": 2, "disagree": 0, "too_close_to_tell": 1}, "on_each_pair's_order": {"agree": 2, "disagree": 0, "too_close_to_tell": 1}, "mean_difference": -0.347, "mean_absolute_difference_as_percent_of_the_mean_size": 51.5, "mean_absolute_difference_in_changes_between_members_as_percent_of_their_mean_size": 21.4}, "HSE06, relaxed against r²SCAN": {"on_each_member's_sign": {"agree": 2, "disagree": 0, "too_close_to_tell": 1}, "on_each_pair's_order": {"agree": 2, "disagree": 0, "too_close_to_tell": 1}, "mean_difference": -0.197, "mean_absolute_difference_as_percent_of_the_mean_size": 29.2, "mean_absolute_difference_in_changes_between_members_as_percent_of_their_mean_size": 7.1}}}]}